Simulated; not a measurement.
{"formula": "Na6NiO4", "space_group": "Cc", "property": "refractive index and optical absorption", "method": {"name": "r²SCAN+U by independent particles, moved to HSE06's gap, without excitons, local fields, phonons or spin–orbit coupling", "program": "dft", "known_error": "We have no test on magnets, and in our tests on 54 other crystals with direct gaps over 1.2 eV, it missed the refractive index measured below the gap by 3% on average."}, "notes": ["In a magnet one shift for all transitions is crude, and those within an ion's own shell, which colour many such crystals, are missing.", "The onsets share the error of HSE06's gap. In our tests on 44 magnetic insulators of 3d metals, HSE06 missed the measured gap, mostly an edge of absorption, by 0.7 eV on average, and was usually too wide.", "The remaining notes are on the crystal's structure and ground state.", "In our tests on oxides of divalent Mn or Ni, the gap in r²SCAN with a U was mostly too narrow, by up to 1.8 eV.", "r²SCAN+U can choose the wrong magnetic order, or give one to a crystal that really has none.", "With a U, an order of the d orbitals can distort a crystal far more than it really does."], "caution": "The crystal's structure or ground state is in some doubt; see the notes after the results.", "values": {"refractive_index_at_long_wavelengths": 1.73, "electronic_permittivity": 2.99, "refractive_index_at_589_nm": 1.82, "refractive_index_at_589_nm_by_polarisation": {"at 15° from c": 1.75, "along b": 1.82, "at 15° from a": 1.88}, "birefringence_at_long_wavelengths": 0.067, "birefringence_at_589_nm": 0.128, "abbe_number": null, "onset_of_direct_absorption_at_1_per_μm_eV": 2.47, "onset_above_band_gap_eV": 0.18, "onset_of_direct_absorption_at_10_per_μm_eV": 3.91, "direct_absorption_at_589_nm_per_μm": 0, "efficiency_of_an_ideal_solar_cell_0.5_μm_thick_by_direct_absorption_percent": 11.9}, "structure": {"cell": {"a": 7.527, "b": 13.072, "c": 5.803, "beta": 90.01}, "sites": [["Na", "4a", 0, 0.0374, 0], ["Na", "4a", 0.0007, 0.3568, 0.3282], ["Na", "4a", 0.2023, 0.2342, 0.0007], ["Na", "4a", 0.2136, 0.4284, 0.827], ["Na", "4a", 0.289, 0.0714, 0.3288], ["Na", "4a", 0.3074, 0.2693, 0.4929], ["Ni", "4a", 0.0063, 0.1654, 0.6092], ["O", "4a", 0.2208, 0.0918, 0.7205], ["O", "4a", 0.2841, 0.4045, 0.2152], ["O", "4a", 0.497, 0.1896, 0.2157], ["O", "4a", 0.4973, 0.3315, 0.7693]], "relaxed_in": "r²SCAN+U (U = 2.4 eV on Ni)", "starting_structure": "a calculated one from the Materials Project"}, "ground_state": {"method": "r²SCAN+U", "program": "dft", "energy_above_hull_meV_per_atom": 22, "magnetic_order": "ferromagnetic", "kind_of_order_is_decided_in_this_method": false}, "notes_on_the_results": {"notes": ["Every transition is moved up by 0.72 eV, which makes the least direct gap 2.37 eV, as in HSE06. The band gap in HSE06 is 2.29 eV, and without a phonon or the flip of a spin nothing is absorbed between the two.", "The transition across r²SCAN+U's least direct gap, at Γ, is weak: its Kane energy 2|p|²/m is 0.73 eV, as a mean over polarisations. The first transition at that point whose mean Kane energy is 1 eV or more lies 0.28 eV higher.", "Some polarisation reaches 1 per μm at 2.39 eV, and at 2.91 eV all of them do, a spread of 0.53 eV. The first polarisation lies at 18° from a and the last at 18° from c, 89° apart.", "Up to 9 eV, the mean ε₂, smoothed by 0.1 eV, has peaks of 2.0 at 5.1 eV, 2.3 at 7.2 eV and 2.0 at 8.4 eV.", "The mean index rises by 0.1070 from 656 to 486 nm, for an Abbe number of 7.7, which doesn't count, since the crystal absorbs at or near those wavelengths.", "Sunlight (AM1.5G) offers 9.1 mA/cm² above the band gap of 2.29 eV, of which a film 500 nm thick on a mirror, with no reflection at its front, absorbs 6.5 by direct transitions. With only the radiative loss of a perfect absorber with that gap, a film's efficiency would be 11.9%.", "The remaining notes are on the crystal's structure and ground state.", "The crystal's relaxation began in space group P6_3mc with 22 atoms in the primitive cell, and didn't keep that symmetry.", "The magnetic order is undecided, since the lowest states are too close to rank with confidence.", "The gap depends on the order: in r²SCAN+U and on the same k-points, another state, with opposed spins and no net moment, has a gap that is 0.06 eV wider."]}, "run_times": {"this_property": ["HSE06 single point with band energies (22 atoms, 36 k-points, bands at 4 k-points, spin-polarised): 4.0 min on 16 vCPUs (Intel Xeon).", "r²SCAN+U single point with independent-particle optics (22 atoms, 160 k-points, 80-point k-mesh for the optics, 171 bands, k·p interpolation between the k-points, spin-polarised): 2.2 min on 16 vCPUs (Intel Xeon).", "r²SCAN+U single point with independent-particle optics (22 atoms, 160 k-points, 1 k-point for the optics, 41 empty bands, spin-polarised): 1.7 min on 16 vCPUs (AMD EPYC).", "Together these used 2.1 vCPU-hours."]}}